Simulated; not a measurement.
{"formula": "PdPtS2", "space_group": "Pmmm", "property": "phonon spectrum", "method": {"name": "harmonic phonons by finite displacements in r²SCAN", "program": "The DFT code for the forces and phonopy 4.13 for the interpolation, with our own scripts for the force constants and sums", "known_error": "In our tests of r²SCAN on insulators without moments, the highest optical frequency at Γ, without any longitudinal shift, was typically 1.3% from the measured one (91 crystals) and the entropy at 298 K 1.2% (62), with nine in ten within about 6 and 4%, but one soft polar mode was 30% too low."}, "notes": ["The force constants are from frozen waves at 15 distinct wavevectors, on a superlattice that is at least 13 Å across.", "The sums over the modes are given whether or not the crystal survives to each temperature, and leave out anharmonicity and thermal expansion.", "An instability between the calculated wavevectors could be missed, as could a weak one to a uniform strain.", "The Debye temperature is that of a Debye spectrum with the same mean frequency, and can lie far from the usual one, which rests on the sound waves.", "The dispersion's lines are in the reciprocal axes of the conventional cell, and run from Γ up to the wave that doubles the primitive cell. A point with * is interpolated, which is least sure for the lowest branches, and can make a real mode imaginary. Without the LO–TO splitting, its longitudinal modes may be too low at ζ = 0, and any interpolated point is less sure.", "Wavevectors q are in the reciprocal axes of the conventional cell.", "The values leave out spin–orbit coupling.", "The remaining notes are on the crystal's structure and ground state.", "The ground state's two gaps alone don't show whether spin–orbit coupling has inverted the bands."], "caution": "Some of these results are doubtful; see the notes after them.", "values": {"has_imaginary_modes": false, "highest_frequency_cm-1": 445, "optical_frequencies_at_gamma_cm-1": [111, 113, 184, 284, 317, 386, 393, 398, 445], "frequencies_at_zone_boundary_cm-1": {"q = (0, 0, 1/2)": [26, 36, 83, 107, 120, 163, 335, 342, 347, 351, 404, 431], "q = (1/2, 0, 0)": [36, 78, 102, 115, 144, 212, 306, 349, 349, 366, 384, 430], "q = (1/2, 0, 1/2)": [41, 67, 101, 124, 168, 207, 320, 330, 366, 383, 399, 409], "q = (1/2, 1/2, 0)": [43, 129, 138, 168, 177, 211, 338, 347, 360, 371, 374, 408], "q = (0, 1/2, 0)": [44, 95, 102, 118, 141, 184, 326, 327, 353, 384, 407, 415], "q = (0, 1/2, 1/2)": [60, 83, 105, 141, 146, 183, 288, 369, 374, 391, 396, 410], "q = (1/2, 1/2, 1/2)": [75, 102, 128, 155, 178, 200, 314, 335, 375, 376, 380, 404]}, "dispersion_cm-1": {"(ζ, 0, 0)": {"ζ = 0": [0, 0, 0, 111, 113, 184, 284, 317, 386, 393, 398, 445], "ζ = 1/8*": [13, 20, 48, 113, 125, 179, 288, 322, 381, 388, 397, 443], "ζ = 1/4": [24, 51, 72, 114, 162, 168, 297, 333, 368, 378, 393, 438], "ζ = 3/8*": [32, 78, 84, 114, 154, 198, 303, 344, 355, 369, 387, 432], "ζ = 1/2": [36, 78, 102, 115, 144, 212, 306, 349, 349, 366, 384, 430]}, "(0, ζ, 0)": {"ζ = 0": [0, 0, 0, 111, 113, 184, 284, 317, 386, 393, 398, 445], "ζ = 1/8*": [9, 17, 58, 110, 118, 181, 291, 319, 386, 392, 392, 443], "ζ = 1/4*": [22, 51, 92, 106, 141, 173, 306, 322, 377, 388, 390, 437], "ζ = 3/8*": [37, 91, 99, 100, 158, 172, 321, 325, 360, 386, 396, 427], "ζ = 1/2": [44, 95, 102, 118, 141, 184, 326, 327, 353, 384, 407, 415]}, "(0, 0, ζ)": {"ζ = 0": [0, 0, 0, 111, 113, 184, 284, 317, 386, 393, 398, 445], "ζ = 1/8*": [13, 14, 40, 108, 112, 182, 289, 319, 382, 393, 394, 444], "ζ = 1/4*": [22, 26, 77, 98, 110, 177, 301, 324, 374, 381, 398, 439], "ζ = 3/8*": [26, 34, 87, 107, 108, 169, 319, 333, 361, 363, 402, 434], "ζ = 1/2": [26, 36, 83, 107, 120, 163, 335, 342, 347, 351, 404, 431]}}, "density_of_states": {"bin_width_cm-1": 25, "percent_of_modes": [0, 2, 8, 7, 11, 7, 9, 4, 1, 0, 0, 1, 5, 10, 13, 13, 5, 3]}, "mean_frequency_cm-1": 243, "mean_frequency_by_element_cm-1": {"Pd": 156, "Pt": 123, "S": 345}, "debye_temperature_of_the_mean_frequency_K": 465, "widest_gap_cm-1": 72, "branch_groups": [{"branches": 6, "range_cm-1": [0, 212], "kinetic_energy_percent": {"Pt": 47, "Pd": 45}}, {"branches": 6, "range_cm-1": [284, 445], "kinetic_energy_percent": {"S": 91}}], "zero_point_energy_meV_per_atom": 45.1, "vibrational_free_energy_meV_per_atom": {"50 K": 45, "100 K": 41, "200 K": 26, "298 K": 2, "600 K": -113, "1000 K": -323}, "vibrational_entropy_J_per_K_mol_atoms": {"50 K": 3.1, "100 K": 9.0, "200 K": 19.6, "298 K": 27.8, "600 K": 43.9, "1000 K": 56.4}, "isochoric_heat_capacity_J_per_K_mol_atoms": {"50 K": 5.7, "100 K": 11.6, "200 K": 18.9, "298 K": 21.7, "600 K": 24.1, "1000 K": 24.6}, "isochoric_specific_heat_at_298_K_J_per_g_K": 0.238, "mean_on_site_force_constant_N_per_m": {"Pd": 197, "Pt": 244, "S": 238}, "rms_displacement_along_one_axis_at_298_K_Å": {"Pd": 0.083, "Pt": 0.081, "S": 0.08}, "rms_displacement_along_one_axis_at_0_K_Å": {"Pd": 0.036, "Pt": 0.031, "S": 0.043}, "rms_displacement_by_axis_at_298_K_Å": {"Pd": {"a": 0.083, "b": 0.094, "c": 0.071}, "Pt": {"a": 0.095, "b": 0.074, "c": 0.07}, "S": {"a": 0.087, "b": 0.081, "c": 0.07}}}, "structure": {"cell": {"a": 3.497, "b": 3.496, "c": 6.142}, "sites": [["Pd", "1a", 0, 0, 0], ["Pt", "1h", 0.5, 0.5, 0.5], ["S", "2s", 0.5, 0, 0.2523]], "relaxed_in": "r²SCAN", "starting_structure": "a calculated one from the Open Quantum Materials Database"}, "ground_state": {"method": "r²SCAN", "program": "dft", "energy_above_hull_meV_per_atom": 3, "magnetic_order": "none"}, "notes_on_the_results": {"notes": ["No Born charges could be had, so the LO–TO splitting is left out near Γ, and the top of each band of modes may be too low. So may the highest frequency, and any gap between the bands may be too wide or not be real.", "The zone's boundary is listed only where a wave doubles the cell. The softest mode there has 78% of its kinetic energy on Pt and 22% on S, and moves the atoms mostly along b.", "The remaining notes are on the crystal's structure and ground state.", "In r²SCAN, a gap as narrow as this crystal's is often half the real one, or less."]}, "run_times": {"this_property": ["r²SCAN single point, 7 runs (4 atoms, 864 k-points): 13 to 29 s each on 4 vCPUs (AMD EPYC), summing to 3.0 min.", "r²SCAN single point, 39 runs: from 9 s (8 atoms, 432 k-points) to 39 s (16 atoms, 216 k-points) on 16 vCPUs (AMD EPYC), summing to 14 min.", "phonopy, phonon spectrum and thermal properties from given force constants (4 atoms): 2 s on 4 vCPUs (AMD EPYC).", "phonopy, phonon density of states from given force constants (4 atoms): 2 s on 4 vCPUs (AMD EPYC).", "phonopy, phonon dispersion from given force constants (4 atoms): 2 s on 4 vCPUs (AMD EPYC).", "Together these used 4.0 vCPU-hours."]}}